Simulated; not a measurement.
{"step": "H in the O vacancy → the vacancy + H on a nearby anion, in a cell of charge +1", "site": "a vacancy of O", "place": "2.0 Å into the amorphous InGaZn₄O₇ from interface 2, amorphous InGaZn₄O₇ over amorphous HfO₂", "stack": "amorphous HfO₂ on amorphous InGaZn₄O₇", "series": ["the reactions of one O vacancy (at O249, a vacancy of O) in a stack of amorphous HfO₂ on amorphous InGaZn₄O₇, by the reagent", "the step H in the O vacancy → the vacancy + H on a nearby anion, in a cell of charge +1, at the O vacancy of amorphous InGaZn₄O₇ in a stack of amorphous HfO₂ on amorphous InGaZn₄O₇, by its depth at interface 2, amorphous InGaZn₄O₇ over amorphous HfO₂"], "model": "The clean cell has 263 atoms and is 11.0 × 11.0 Å in the plane. It repeats 14 Å of amorphous InGaZn₄O₇ and 12 Å of amorphous HfO₂, with no vacuum. The periodic stack has 14 Å of amorphous InGaZn₄O₇ and 12 Å of amorphous HfO₂, with two abrupt interfaces and no hydrogen. Both glasses were melted and quenched together, with walls to keep their cations from mixing, on the learned potential NEP89, and then annealed on the learned potential PET-MAD, while a restraint kept the layers from polarising along the normal. This one was chosen from 10 that r²SCAN relaxed, by their energies, gaps, built-in fields and odd coordinations. r²SCAN aged it by keeping whichever of 560 local disturbances lowered it, and relaxed its atoms and its period at a fixed area. It is one model of many possible local structures.", "method": "Plane-wave PAW DFT in our DFT code, with waves that fade out about a cutoff of 510 eV and end at 561, the one k-point (¼, ¼, ¼) and 0.01 eV of Gaussian smearing. A model of springs sketched routes for this step, with its possible partners and the sides from which they meet. A learned potential followed those, and proposed 4 routes. The meta-GGA r²SCAN took a single point at each one's top, and relaxed the ends of each, with all atoms free in a fixed lattice. It ran a climbing-image nudged elastic band of five inner images on 1 of them. The screened hybrid HSE06 then relaxed that route's ends and band again. The values in the double range-separated hybrid HISS are single points on HSE06's structures. A charge's periodic images are removed by this study's own solution of Komsa and Pasquarello's model for layered dielectrics. A band edge is the bulk's in the same functional, lined up by the potential in its layer. Every functional's start, top and end were solved with a search for lower electronic states. This is one step at one site of one model, and another mechanism can be lower. The energies have no vibrations, tunnelling or temperature.", "known_errors": "Against 10 measured activation energies of H₂'s reaction with dangling bonds and of the H's loss, with zero-point terms, HSE06 was 0.35 eV off on average (16% of their size). That missed our marks, but beat predicting no change between like cases. The others' mean misses were: HISS 0.36 eV (17%), r²SCAN 0.39 eV (18%). At the Si and Ge of a channel, its barriers counted from H₂ in the gas were on average 0.33 eV too low (21%), and its energies to free an H atom 0.48 eV too high (18%). Some of the measured barriers count from H₂ dissolved in the oxide, which could move that first error by 0.1 eV (6%) either way. Those are all in Si, SiGe, SiC or SiO₂, and no other material's, passivant's or step's energy was checked. In 162 cases drawn at random, a wider search from another seed found a top over 0.1 eV lower in r²SCAN for 11, by up to 1.05 eV (65% of its barrier). In 124 cases, VASP's r²SCAN barrier on the same structures differed by 0.01 eV on average (0.9%).", "notes": ["In HSE06 and r²SCAN an atom over 5 Å away moves by over 0.4 Å between the ends, so the energies may include a change in the stack itself.", "The two paths differ in whether Zn45–O126 changes, so some of the functionals' spread may come from that."], "conventions": "The reaction energy is the end's less the start's. Each is this route's own local minimum, with the reactants or the products side by side, and their lowest form can lie well under it. Atoms keep their numbers in the clean stack, but for added ones and the site's own H, which follow those, and z runs across the layers. Each near atom is given in one periodic image, so a bond may cross the cell's edge. An IAO charge is an atom's charge in our DFT code's intrinsic atomic orbitals. This thin cell's gap is wider than the bulk's, so it can hold a carrier on atoms that it would leave in a thick layer.", "bonds_in_HSE06": {"broken": ["Ga2–H264", "In17–O231", "Zn23–H264", "Zn45–O126", "O94–Hf153", "O94–Hf178", "Hf171–O202"], "formed": ["Ga2–In17", "O108–Hf152", "O119–Hf171", "O126–H264", "Hf147–O229"]}, "barrier_eV": {"HSE06": 1.93, "HISS": 2.1, "r²SCAN": 1.83}, "reverse_barrier_eV": {"HSE06": 1.64, "HISS": 1.73, "r²SCAN": 1.5}, "reaction_energy_eV": {"HSE06": 0.28, "HISS": 0.37, "r²SCAN": 0.33}, "agreement_of_the_functionals": {"spread_of_the_barrier": "0.27 eV, or 14% of HSE06's barrier", "all_give_the_reaction_energy_one_sign": true}, "paths": {"HSE06": {"distance_along_it_angstrom": [0.0, 1.27, 2.65, 3.86, 4.83, 6.03, 7.23], "uncorrected_energy_eV": [0.0, 0.3, 0.94, 1.93, 1.04, 0.7, 0.28], "lengths_angstrom": {"Ga2–In17": [4.16, 3.65, 3.25, 2.82, 2.71, 2.73, 2.74], "Ga2–H264": [1.62, 1.6, 1.57, 1.69, 2.06, 2.27, 2.4], "In17–O231": [2.26, 2.92, 3.28, 3.56, 3.7, 3.76, 3.69], "Zn23–H264": [1.87, 2.38, 3.07, 2.94, 3.28, 3.95, 4.44], "Zn45–O126": [2.07, 2.12, 2.12, 2.01, 2.08, 2.27, 2.4], "O94–Hf153": [2.68, 2.93, 3.13, 3.19, 3.21, 3.24, 3.22], "O94–Hf178": [2.34, 2.59, 2.86, 2.91, 2.92, 2.95, 2.92], "O108–Hf152": [3.23, 3.03, 2.78, 2.73, 2.77, 2.79, 2.79], "O119–Hf171": [3.28, 2.93, 2.53, 2.48, 2.51, 2.53, 2.56], "O126–H264": [2.56, 2.51, 2.24, 1.45, 0.97, 0.97, 0.99], "Hf147–O229": [2.94, 2.59, 2.41, 2.38, 2.38, 2.37, 2.49], "Hf171–O202": [2.32, 2.76, 3.09, 3.24, 3.3, 3.35, 3.31]}}, "r²SCAN": {"distance_along_it_angstrom": [0.0, 1.38, 2.62, 3.91, 5.1, 6.15, 7.37], "uncorrected_energy_eV": [0.0, 0.32, 0.84, 1.84, 1.05, 0.74, 0.34], "lengths_angstrom": {"Ga2–In17": [4.17, 3.61, 3.28, 2.83, 2.75, 2.74, 2.76], "Ga2–H264": [1.62, 1.59, 1.56, 1.67, 2.05, 2.29, 2.42], "In17–O231": [2.27, 2.95, 3.23, 3.52, 3.72, 3.72, 3.64], "Zn23–H264": [1.83, 2.5, 3.16, 2.94, 3.3, 3.94, 4.41], "O94–Hf153": [2.68, 2.96, 3.11, 3.17, 3.21, 3.22, 3.16], "O94–Hf178": [2.36, 2.64, 2.83, 2.89, 2.92, 2.92, 2.84], "O108–Hf152": [3.21, 2.98, 2.78, 2.72, 2.76, 2.79, 2.82], "O119–Hf171": [3.26, 2.87, 2.57, 2.5, 2.54, 2.55, 2.62], "O126–H264": [2.55, 2.51, 2.31, 1.47, 0.98, 0.97, 1.0], "Hf147–O229": [2.94, 2.55, 2.42, 2.38, 2.36, 2.37, 2.5], "Hf171–O202": [2.34, 2.83, 3.07, 3.23, 3.32, 3.33, 3.26]}}}, "hydrogen's_vibrations_in_r²SCAN": {"moving_atoms_with_all_others_held": ["H264"], "harmonic_modes_per_cm": {"start": [644, 974, 1763], "top": ["992i", 747, 1455], "end": [872, 1163, 3038]}, "zero_point_energy_to_add_eV": {"barrier": {"H": -0.073, "D": -0.052}, "reverse_barrier": {"H": -0.178, "D": -0.126}, "reaction_energy": {"H": 0.105, "D": 0.074}}}, "rates": {"about": "Estimates as (kT/h) exp(−barrier/kT), with any zero-point term above, and with no entropy or tunnelling. They are for atoms that already lie as at that end, so the supply of a reactant isn't in them. A barrier under 0.15 eV has none, nor has a path with no top between its ends, or an end that is held or that lies over a dip. The isotope ratio is from the harmonic partition functions of the modes above. An error of 0.1 eV is a factor of 18 at 125 °C, and of 6 at 400 °C.", "forward at 125 °C": {"log10_per_second": {"HSE06": -10.6, "HISS": -12.7, "r²SCAN": -9.3}, "spread_in_decades": 3.4, "rate_over_that_with_D_for_every_moving_H": 2.0}, "forward at 400 °C": {"log10_per_second": {"HSE06": -0.8, "HISS": -2.0, "r²SCAN": 0.0}, "spread_in_decades": 2.0, "rate_over_that_with_D_for_every_moving_H": 1.6}, "reverse at 125 °C": {"log10_per_second": {"HSE06": -5.6, "HISS": -6.7, "r²SCAN": -3.8}, "spread_in_decades": 2.9, "rate_over_that_with_D_for_every_moving_H": 4.6}, "reverse at 400 °C": {"log10_per_second": {"HSE06": 2.2, "HISS": 1.5, "r²SCAN": 3.2}, "spread_in_decades": 1.7, "rate_over_that_with_D_for_every_moving_H": 2.5}}, "electrons_in_HSE06": {"gap of amorphous InGaZn₄O₇, eV": 2.47, "start": {"iao_charges": {"H264": -0.28, "Ga2": 0.85, "Zn23": 1.51, "Zn45": 1.5, "In17": 1.12, "O126": -0.99}}, "top": {"iao_charges": {"H264": 0.07, "Ga2": 0.74, "Zn23": 1.51, "Zn45": 1.5, "In17": 0.98, "O126": -1.07}, "localised orbitals over the valence edge of amorphous InGaZn₄O₇": [{"eV": 0.56, "spin": "both", "filling": 1.0, "largest_shares": {"O126": 0.25, "H264": 0.18, "Ga2": 0.09, "O105": 0.08}}]}, "end": {"iao_charges": {"H264": 0.39, "Ga2": 0.63, "Zn23": 1.49, "Zn45": 1.5, "In17": 0.74, "O126": -0.8}, "localised orbitals over the valence edge of amorphous InGaZn₄O₇": [{"eV": 1.04, "spin": "both", "filling": 1.0, "largest_shares": {"Ga2": 0.2, "In17": 0.16, "O105": 0.1, "O189": 0.07}}]}}, "ends_in_HSE06": {"start": [{"atom": "H264", "bonds_angstrom": {"Ga2": 1.619, "Zn23": 1.866}, "bond_angles_degrees": [98.4]}, {"atom": "Ga2", "bonds_angstrom": {"H264": 1.619, "O121": 1.787, "O126": 1.868, "O215": 1.902}, "bond_angles_degrees": [91.1, 94.3, 97.8, 112.1, 114.0, 139.3]}, {"atom": "Zn23", "bonds_angstrom": {"H264": 1.866, "O107": 1.927, "O189": 2.033, "O221": 2.064, "O215": 2.16}}, {"atom": "Zn45", "bonds_angstrom": {"O198": 1.964, "O257": 2.007, "O126": 2.073, "O242": 2.084}, "bond_angles_degrees": [84.1, 92.0, 107.5, 117.0, 130.2, 130.8]}, {"atom": "In17", "bonds_angstrom": {"O189": 2.067, "O105": 2.071, "O202": 2.109, "O231": 2.259, "O242": 2.287}}, {"atom": "O126", "bonds_angstrom": {"Ga2": 1.868, "Zn45": 2.073, "In18": 2.086}, "bond_angles_degrees": [94.7, 119.2, 135.9]}], "end": [{"atom": "H264", "bonds_angstrom": {"O126": 0.992}}, {"atom": "Ga2", "bonds_angstrom": {"O121": 1.81, "O215": 1.941, "O126": 1.955, "In17": 2.737}, "bond_angles_degrees": [89.1, 102.0, 105.8, 114.7, 117.5, 125.0]}, {"atom": "Zn23", "bonds_angstrom": {"O107": 1.929, "O189": 2.008, "O221": 2.048, "O215": 2.08}, "bond_angles_degrees": [85.4, 87.2, 107.7, 110.4, 118.3, 150.2]}, {"atom": "Zn45", "bonds_angstrom": {"O198": 1.912, "O257": 1.926, "O242": 1.948}, "bond_angles_degrees": [104.7, 118.1, 123.3]}, {"atom": "In17", "bonds_angstrom": {"O202": 2.077, "O105": 2.094, "O189": 2.145, "O242": 2.433, "Ga2": 2.737}}, {"atom": "O126", "bonds_angstrom": {"H264": 0.992, "Ga2": 1.955, "In18": 2.148}, "bond_angles_degrees": [102.8, 104.6, 145.9]}]}, "near_atoms_in_HSE06_angstrom": {"start": {"H264": [0.9, 0.94, 0.48], "O126": [-0.81, -0.97, 0.48], "Ga2": [-0.63, 0.82, 1.0], "In17": [2.92, 0.94, -1.18], "Zn45": [0.62, -1.82, -0.74], "O215": [-0.25, 0.3, 2.79], "O242": [1.52, -0.58, -2.16], "Zn65": [-0.33, -1.67, 2.67], "Zn23": [1.76, 0.29, 2.0], "O105": [2.18, 2.74, -0.47], "O121": [-1.54, 2.35, 0.92], "In18": [-2.37, -2.18, -0.2], "O189": [3.33, 0.22, 0.71], "O255": [-0.99, 0.49, -3.02], "O99": [0.43, 2.56, -2.6], "O198": [2.34, -2.66, -0.29], "O257": [-0.73, -3.29, -0.95], "O263": [-3.32, -0.97, -1.72], "O202": [2.87, 1.44, -3.23], "Hf147": [0.88, 0.86, -3.76], "O222": [-0.13, -3.57, 2.13], "O107": [2.5, 1.94, 2.66], "Zn27": [-3.48, 2.66, 0.91], "O252": [-3.31, -2.56, 1.76], "Zn55": [2.17, 3.46, 1.32], "Zn63": [-0.77, 1.42, 4.37], "Hf151": [-2.7, -0.12, -3.69], "O108": [0.27, -2.84, -3.42], "O229": [3.12, -0.85, -4.62], "O231": [5.06, 1.08, -1.86], "O94": [2.01, 1.31, -5.58], "Hf153": [-0.38, 1.12, -6.75], "Hf178": [2.12, -0.86, -6.45], "Hf171": [3.27, 2.73, -5.12], "Hf152": [2.15, -5.01, -4.91], "O119": [4.19, -5.13, -4.91]}, "top, those over 0.1 Å from the start": {"H264": [0.0, 0.0, 0.0], "O126": [-0.63, -1.22, 0.48], "Ga2": [-0.16, 1.52, 0.71], "In17": [2.0, 0.61, -0.85], "Zn45": [0.71, -2.23, -0.63], "O215": [-0.06, 0.65, 2.46], "O242": [1.3, -0.98, -2.13], "Zn65": [-0.44, -1.51, 2.43], "Zn23": [1.87, 0.28, 2.24], "O105": [1.54, 2.62, -0.04], "O121": [-1.44, 2.73, 0.81], "In18": [-2.28, -2.23, -0.3], "O189": [3.21, 0.2, 0.79], "O255": [-0.94, 0.4, -3.19], "O99": [0.4, 2.44, -2.57], "O198": [2.42, -2.81, -0.04], "O257": [-0.73, -3.48, -1.1], "O202": [2.77, 1.21, -2.62], "Hf147": [1.03, 0.82, -3.85], "O107": [2.63, 1.98, 2.78], "Zn55": [2.26, 3.57, 1.5], "Zn63": [-0.7, 1.5, 4.22], "O108": [0.36, -3.15, -3.71], "O229": [2.8, -0.63, -4.48], "O231": [5.37, 1.11, -1.91], "O94": [2.28, 1.66, -5.27], "Hf153": [-0.46, 1.04, -6.77], "Hf178": [2.11, -0.98, -6.48], "Hf171": [3.52, 3.08, -5.17], "Hf152": [2.04, -4.94, -4.9], "O119": [4.05, -5.51, -4.95]}, "end, those over 0.1 Å from the start": {"H264": [-1.06, -0.23, -1.19], "O126": [-1.03, -0.56, -0.26], "Ga2": [-0.34, 0.96, 0.76], "In17": [1.96, 0.86, -0.72], "Zn45": [0.74, -2.09, -0.83], "O215": [-0.18, 0.21, 2.55], "O242": [1.3, -0.9, -2.26], "Zn65": [-0.15, -1.7, 2.89], "Zn23": [1.85, 0.26, 2.12], "O105": [2.08, 2.9, -0.26], "O121": [-1.41, 2.41, 0.92], "O99": [0.47, 2.48, -2.53], "O198": [2.37, -2.72, -0.05], "O263": [-3.31, -1.05, -1.81], "O202": [2.8, 1.16, -2.59], "Hf147": [1.03, 0.83, -3.75], "Zn27": [-3.37, 2.61, 0.9], "O252": [-3.22, -2.5, 1.7], "Zn55": [2.22, 3.56, 1.49], "Zn63": [-0.72, 1.39, 4.23], "O108": [0.36, -3.08, -3.66], "O229": [2.89, -0.64, -4.56], "O231": [5.44, 1.15, -1.94], "O94": [2.29, 1.67, -5.19], "Hf153": [-0.48, 1.07, -6.72], "Hf171": [3.53, 3.1, -5.18], "Hf152": [2.05, -4.92, -4.9], "O119": [4.07, -5.41, -4.99]}}, "run_times": ["r²SCAN relaxation in our DFT code (263 atoms): 108 s on 16 vCPUs (AMD EPYC).", "r²SCAN single point with a search for lower states in our DFT code, 4 runs (263 atoms): 173 to 506 s each on 32 vCPUs (AMD EPYC, Intel Xeon).", "sketches of the reaction's routes from a model of springs: 10 s on 2 vCPUs (AMD EPYC).", "searches for saddles and their ends with a learned potential, and not DFT (263 atoms): 25 s on one shared H100.", "r²SCAN single point in our DFT code, 4 runs (263 atoms): 77 to 117 s each on 16 vCPUs (AMD EPYC, Intel Xeon).", "r²SCAN relaxation of a reaction's end in our DFT code, 8 runs (263 atoms): 196 to 601 s each on 16 vCPUs (AMD EPYC, Intel Xeon).", "r²SCAN elastic band in our DFT code (263 atoms): 929 s on 32 vCPUs (AMD EPYC).", "HSE06 relaxation in our DFT code (263 atoms): 42 s on one H200.", "HSE06 single point with a search for lower states in our DFT code (263 atoms): 1,211 s on 32 vCPUs (AMD EPYC).", "HSE06 relaxation of a reaction's end in our DFT code, 2 runs (263 atoms): 24 s each on one H200.", "HSE06 elastic band in our DFT code (263 atoms): 189 s on one H200.", "HSE06 single point with a search for lower states in our DFT code, 3 runs (263 atoms): 62 to 68 s each on one H200.", "HISS single point with a search for lower states in our DFT code, 3 runs (263 atoms): 79 to 111 s each on one H200.", "HISS single point with a search for lower states in our DFT code (263 atoms): 1,617 s on 32 vCPUs (AMD EPYC).", "r²SCAN displacements of hydrogen in our DFT code, 3 runs (263 atoms): 255 to 293 s each on 16 vCPUs (AMD EPYC)."]}